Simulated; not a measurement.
{"formula": "Cd2VO3(PO4)", "space_group": "Cm", "property": "effective masses", "method": {"name": "r²SCAN without spin–orbit coupling or phonons, as the bare bands' conductivity masses, averaged over each edge's carriers at 300 K", "program": "The DFT code and BoltzTraP2 26.3.1"}, "notes": ["A carrier's mass is the harmonic mean over directions.", "The distance to the next band is the least at one k-point, among the states within 0.1 eV of the edge.", "Coordinates of k are in the reciprocal axes of the conventional cell.", "The remaining notes are on the crystal's structure and ground state.", "In our tests on thirteen oxides of pentavalent V, the gap in r²SCAN was from 13% narrower than the measured one to 30% wider, and more often wider."], "caution": "Some of these results are doubtful; see the notes after them.", "structure": {"cell": {"a": 6.972, "b": 8.948, "c": 4.786, "beta": 102.44}, "sites": [["Cd", "4b", 0, 0.1944, 0], ["V", "2a", 0.2915, 0, 0.5864], ["P", "2a", 0.7305, 0, 0.4067], ["O", "2a", 0.133, 0, 0.2675], ["O", "2a", 0.5301, 0, 0.5077], ["O", "2a", 0.8914, 0, 0.6802], ["O", "4b", 0.2354, 0.3579, 0.2287], ["O", "4b", 0.2667, 0.1553, 0.7759]], "relaxed_in": "r²SCAN", "starting_structure": "a calculated one from the Open Quantum Materials Database"}, "values": {"electron_mass_mₑ": 6.8, "electron_masses_by_direction_mₑ": {"normal to the ab plane": 5.3, "along b": 7.6, "along a": 8.3}, "electron_density_of_states_mass_mₑ": 9.1, "effective_density_of_conduction_states_at_300_K_per_cm3": 6.9e+20, "conduction_bottom_at": "near k = (0.3, 0, −0.13)", "distance_to_the_next_conduction_band_eV": 0.17, "hole_mass_mₑ": 2.3, "hole_masses_by_direction_mₑ": {"at 26° from [101]": 1.2, "along b": 3.0, "at 4° from [10−1]": 7.8}, "hole_density_of_states_mass_mₑ": 3.2, "effective_density_of_valence_states_at_300_K_per_cm3": 1.4e+20, "valence_top_at": "zone-boundary point k = (0, 0, 0.5)", "distance_to_the_next_valence_band_eV": 0.23}, "ground_state": {"method": "r²SCAN", "program": "dft", "energy_above_hull_meV_per_atom": 0, "magnetic_order": "none"}, "notes_on_the_results": {"on_the_method": {"known_error": "We have no test on bands as narrow as its electrons', whose masses depend strongly on the functional, and whose real carriers often hop as small polarons, while in our tests the holes' masses of nine semiconductors were 13% off HSE06's."}}, "run_times": {"this_property": ["r²SCAN single point with band energies, 2 runs (11 atoms, 75 k-points): 16 s (bands at 1 k-point) and 41 s (bands at 114 k-points) on 4 vCPUs (Intel Xeon).", "r²SCAN single point with band energies, 4 runs (11 atoms, 75 k-points): from 14 s (bands at 320 k-points) to 37 s (bands at 298 k-points) on 16 vCPUs, summing to 95 s.", "BoltzTraP2, band interpolation and Boltzmann transport (11 atoms, 5 bands, 506 irreducible k-points): 11 s on 4 vCPUs (AMD EPYC).", "Together these used 30 vCPU-minutes."]}}